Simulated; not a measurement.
{"material": "GaN with Zn on 16.7% of the cation sites and Hf on 16.7% of the cation sites, as a (0001) film at 0% biaxial strain", "series": ["GaN with 8 X on cation sites and 8 Hf on cation sites, in a cell of 48 formula units, as a film at 0% strain: the element X changes", "GaN with 8 Zn on cation sites and 8 X on cation sites, in a cell of 48 formula units, as a film at 0% strain: the element X changes", "GaN with n Zn on cation sites and n Hf on cation sites, in a cell of 48 formula units, as a film at 0% strain: the number n changes", "GaN with 8 Zn on cation sites and 8 Hf on cation sites, in a cell of 48 formula units, as a film: the strain changes"], "method": "Plane-wave PAW DFT in our DFT code, with static nuclei, in a neutral periodic cell of 48 formula units, Ga32Zn8Hf8N48. Structures were searched with the learned potential PET-MAD, which also proposed the steps, and relaxed on r²SCAN+rVV10's forces at the k-point (¼, ¼, ¼). Values in r²SCAN, PBEsol and LDA are each relaxed again in that functional, on its own lattice, and HSE06's are single points on the r²SCAN+rVV10 structures. Energies, gaps and charges are taken on four k-points that include Γ, after a search for lower electronic states, which also tries spin in the main method, and in the others if the gap is narrow. A gap is between the last filled and the first empty level there, a defect's included. The smooth cutoff is centred at 570 eV, or 510 eV in HSE06. The film is a bulk cell with no surfaces, whose plane is held at this strain from the same composition's stress-free wurtzite phase (positive is tensile). Its height is free. The cations are in one fixed quasi-random arrangement. Coordinations are Hoppe's effective ones, with their weighted bond lengths. The layered structure is the wurtzite's own cell, relaxed with each column's mean buckling held at zero, so it needn't be a minimum. Two cells' levels are lined up by the mean electrostatic potential at their N atoms. There is no vibrational, surface or interface energy.", "known_errors": ["The checks against measurements give mean differences, for r²SCAN+rVV10 unless another method is named. Our marks were set beforehand. A value's is in brackets, and changes between compositions or stresses have to be within 50% of their size, with 80% going the right way.", "The lattice constant a, against AlScN and GaScN films: 0.8% off on 13 values (mark 1%); the changes are 31% off; 9 of 9 go the right way. This met our marks.", "The ratio c/a, against AlScN, AlBN, GaScN and ZnMgO films: 0.9% off on 20 values (mark 1.5%); the changes are 33% off; 12 of 12 go the right way. This met our marks.", "The HSE06 gap, against AlScN, AlBN, AlYN and ZnMgO films: 12% off on 13 values (mark 10%); the changes are 39% off; 7 of 8 go the right way. This missed our marks.", "The dopant's share past which rock salt is lower than wurtzite, against where it first appears in films: 33% off on 4 values (mark 25%). This missed our marks. It's 49% against 35 to 40% in AlScN, 37% against 58% in ZnMgO, and 19% against 30% in AlCrN.", "Other dopants weren't checked, nor the effects of vacancies or strain.", "VASP's r²SCAN+rVV10 differs by 1% on 7 energies (of 339 meV per formula unit on average).", "In undoped crystals, on 33 energies (of 350 meV per formula unit on average), the differences from the RPA are 3% for r²SCAN+rVV10, 5% for r²SCAN, 9% for PBEsol, 6% for LDA and 4% for HSE06.", "A doped cell's stress-free phases are searched twice, the second time harder. So a lower form may remain.", "Another quasi-random arrangement of the dopants changed 36 energies between phases by 5% on average, and 27 meV per formula unit at most."], "energy_over_the_wurtzite_phase_meV_per_formula_unit": {"layered hexagonal (held flat)": {"r²SCAN+rVV10": 373.6, "r²SCAN": 371.6, "PBEsol": 353.0, "LDA": 370.9, "HSE06": 381.4, "methods_agree_on_the_sign": "yes"}}, "lowest_of_these": {"r²SCAN+rVV10": "wurtzite", "r²SCAN": "wurtzite", "PBEsol": "wurtzite", "LDA": "wurtzite", "HSE06": "wurtzite"}, "changes": {"from": "GaN with Zn on 16.7% of the cation sites and Hf on 16.7% of the cation sites, stress-free", "the layered hexagonal (held flat) phase's energy over the wurtzite phase's, in meV per formula unit": {"r²SCAN+rVV10": 91.9, "r²SCAN": 81.5, "PBEsol": 87.6, "LDA": 96.2, "HSE06": 98.3, "methods_agree_on_the_sign": "yes"}, "the wurtzite phase's gap, in eV": {"r²SCAN+rVV10": 0.0, "r²SCAN": 0.0, "PBEsol": 0.0, "LDA": 0.01, "HSE06": 0.0, "methods_agree_on_the_sign": "too close to tell"}, "the wurtzite phase's last filled and first empty levels, in eV": {"HSE06": [0.0, 0.0]}}, "phases": {"wurtzite": {"search": "PET-MAD relaxed 17 starts, of which 17 kept this phase, and r²SCAN+rVV10 refined 1.", "r²SCAN+rVV10": {"a_A": 3.259, "c_A": 5.213, "c_over_a": 1.6, "mean_u": 0.3814, "least_and_most_buckling_of_a_column_A": [0.47, 0.69], "volume_per_cation_site_A3": 23.97, "by_element": {"Ga": {"coordination": 3.9, "bond_A": 1.951, "bader_charge_e": 1.65}, "Zn": {"coordination": 3.9, "bond_A": 2.034, "bader_charge_e": 1.11}, "Hf": {"coordination": 4.0, "bond_A": 2.043, "bader_charge_e": 2.33}, "N": {"coordination": 3.9, "bond_A": 1.979, "bader_charge_e": -1.68}}, "mean_stress_in_the_plane_GPa": 0.0}, "r²SCAN": {"a_A": 3.266, "c_A": 5.228}, "PBEsol": {"a_A": 3.261, "c_A": 5.22}, "LDA": {"a_A": 3.23, "c_A": 5.172}, "gap_eV": {"r²SCAN+rVV10": 1.68, "r²SCAN": 1.69, "PBEsol": 1.27, "LDA": 1.45, "HSE06": 2.54}}, "layered hexagonal (held flat)": {"r²SCAN+rVV10": {"a_A": 3.259, "c_A": 4.993, "c_over_a": 1.532, "mean_u": 0.5, "least_and_most_buckling_of_a_column_A": [0.0, 0.0], "volume_per_cation_site_A3": 22.96, "by_element": {"Ga": {"coordination": 3.1, "bond_A": 1.867, "bader_charge_e": 1.68}, "Zn": {"coordination": 3.1, "bond_A": 1.922, "bader_charge_e": 1.11}, "Hf": {"coordination": 4.1, "bond_A": 2.038, "bader_charge_e": 2.35}, "N": {"coordination": 3.2, "bond_A": 1.899, "bader_charge_e": -1.7}}, "mean_stress_in_the_plane_GPa": -16.9}, "r²SCAN": {"a_A": 3.266, "c_A": 5.043}, "PBEsol": {"a_A": 3.261, "c_A": 5.009}, "LDA": {"a_A": 3.23, "c_A": 4.953}, "gap_eV": {"r²SCAN+rVV10": 1.75, "r²SCAN": 1.71, "PBEsol": 1.32, "LDA": 1.53, "HSE06": 2.56}, "last_filled_and_first_empty_levels'_shifts_from_the_wurtzite_phase_eV": {"HSE06": [0.17, 0.18]}}}, "r²SCAN+rVV10_structure_of_the_wurtzite_phase": {"cell_A": [[9.776, 0.0, 0.0], [0.0, 11.288, 0.0], [0.0, 0.0, 10.427]], "fractional_positions": {"Ga": "0.9932 0.0061 0.9979; 0.1669 0.2422 0.0012; 0.0034 0.1631 0.2504; 0.9953 0.0048 0.5022; 0.1650 0.2457 0.5037; 0.0003 0.1688 0.7496; 0.1697 0.4101 0.7482; 0.9979 0.6729 0.2564; 0.1643 0.9289 0.2507; 0.9988 0.4967 0.5113; 0.9906 0.6678 0.7466; 0.1668 0.9321 0.7511; 0.3292 0.1649 0.2541; 0.5016 0.4051 0.2520; 0.5026 0.2423 0.5067; 0.3370 0.4947 0.0000; 0.5059 0.7553 0.9894; 0.5005 0.9275 0.2537; 0.5096 0.7588 0.5078; 0.4973 0.9177 0.7507; 0.8312 0.2402 0.9952; 0.6667 0.1582 0.2538; 0.6669 0.9982 0.5018; 0.8329 0.2443 0.5050; 0.6669 0.1619 0.7450; 0.8271 0.4124 0.7474; 0.6608 0.5008 0.9911; 0.8340 0.9238 0.2523; 0.6704 0.4992 0.5095; 0.8315 0.7554 0.5047; 0.6670 0.6679 0.7521; 0.8330 0.9207 0.7533", "Zn": "0.1682 0.4079 0.2532; 0.3379 0.0003 0.0006; 0.3375 0.0060 0.5017; 0.3330 0.1622 0.7456; 0.5015 0.4131 0.7469; 0.3389 0.6660 0.7552; 0.6669 0.9931 0.9984; 0.8270 0.7600 0.9981", "Hf": "0.9998 0.4963 0.9915; 0.1599 0.7605 0.9837; 0.1689 0.7584 0.5109; 0.5000 0.2442 0.9920; 0.3327 0.6688 0.2319; 0.3362 0.4950 0.4989; 0.8369 0.4100 0.2514; 0.6706 0.6698 0.2450", "N": "0.9978 0.0022 0.1880; 0.1640 0.2432 0.1879; 0.9975 0.1679 0.4379; 0.1579 0.4153 0.4467; 0.9973 0.0048 0.6877; 0.1589 0.2510 0.6876; 0.9988 0.1712 0.9380; 0.1753 0.4112 0.9388; 0.9988 0.5097 0.1887; 0.1553 0.7582 0.1874; 0.9980 0.6643 0.4460; 0.1546 0.9212 0.4364; 0.9976 0.4988 0.6995; 0.1583 0.7558 0.7069; 0.9928 0.6643 0.9329; 0.1582 0.9313 0.9366; 0.3329 0.0004 0.1984; 0.5026 0.2437 0.1931; 0.3329 0.1776 0.4385; 0.5143 0.4112 0.4387; 0.3335 0.9915 0.6894; 0.5074 0.2453 0.6892; 0.3261 0.1681 0.9410; 0.4991 0.4201 0.9443; 0.3424 0.4925 0.1936; 0.5037 0.7607 0.1851; 0.3402 0.6718 0.4332; 0.5078 0.9142 0.4381; 0.3259 0.4989 0.6893; 0.5062 0.7500 0.6902; 0.3359 0.6638 0.9642; 0.4990 0.9115 0.9344; 0.6678 0.9990 0.1951; 0.8331 0.2403 0.1864; 0.6695 0.1646 0.4405; 0.8350 0.4153 0.4473; 0.6677 0.9975 0.6874; 0.8333 0.2492 0.6899; 0.6738 0.1640 0.9313; 0.8234 0.4099 0.9411; 0.6645 0.4939 0.1866; 0.8410 0.7573 0.1977; 0.6698 0.6651 0.4420; 0.8344 0.9174 0.4411; 0.6734 0.5047 0.6917; 0.8313 0.7530 0.6898; 0.6641 0.6632 0.9420; 0.8405 0.9215 0.9353"}}, "run_times": ["one phase's search with PET-MAD, and its r²SCAN+rVV10 relaxations in our DFT code, 2 runs (96 atoms): 122 to 234 s each on 8 vCPUs (AMD EPYC).", "one phase's r²SCAN+rVV10 relaxations in our DFT code as a clamped film, with starts and steps from PET-MAD (96 atoms): 103 s on 8 vCPUs (AMD EPYC).", "one route's r²SCAN+rVV10 relaxations and elastic bands in our DFT code, with starts and steps from PET-MAD (96 atoms): 736 s on 8 vCPUs (AMD EPYC 9755).", "r²SCAN+rVV10 single points in our DFT code, with a search for lower electronic states and Bader charges (96 atoms): 684 s on 8 vCPUs (AMD EPYC 9755).", "the phases, bands and saddle relaxed again in r²SCAN, in our DFT code, with steps from PET-MAD (96 atoms): 985 s on 8 vCPUs (AMD EPYC 9755).", "r²SCAN single points in our DFT code, with a search for lower electronic states (96 atoms): 393 s on 8 vCPUs (AMD EPYC 9755).", "the phases, bands and saddle relaxed again in PBEsol, in our DFT code, with steps from PET-MAD (96 atoms): 593 s on 8 vCPUs (AMD EPYC 9755).", "PBEsol single points in our DFT code, with a search for lower electronic states (96 atoms): 107 s on 8 vCPUs (AMD EPYC 9755).", "the phases, bands and saddle relaxed again in LDA, in our DFT code, with steps from PET-MAD (96 atoms): 466 s on 8 vCPUs (AMD EPYC 9755).", "LDA single points in our DFT code, with a search for lower electronic states (96 atoms): 113 s on 8 vCPUs (AMD EPYC 9755).", "HSE06 single points in our DFT code, with a search for lower electronic states (96 atoms): 36 s on one H100."]}